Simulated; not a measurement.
{"formula": "MgZr2Rh4Zn", "space_group": "R-3m", "property": "orbital make-up of the electronic states", "method": {"name": "r²SCAN, with Löwdin's projections of the states", "program": "our DFT code", "known_error": "In our tests on 61 crystals, our DFT code and VASP agreed within 0.05 eV on a centre and 1 point on a share nine times in ten, but another choice of orbitals often changes a share by 10 to 60% of itself, and typically moves a centre by 0.1 eV, or by 0.3 for an early metal's d and 0.7 for a metal's p."}, "notes": ["Our DFT code projects the states on free atoms' orbitals, made orthogonal by Löwdin's method, and our own script averages over energy, so counts and shares are approximate.", "A shell's centre is the mean energy of the middle 80% of its filled states, over all its element's atoms, and its marks are the means around their 10% and 90% points. Its count includes its share of the bonds, so a formally empty shell has one too.", "In our tests against measurement (in arXiv:1505.05245 and arXiv:2007.11150), r²SCAN put the d states of Zn and Cd 1.6 to 3.2 eV too high.", "Energies are from the Fermi level, and states are counted down to −12 eV, or −17 for Zr 4d and Zn 3d. A shell may have gaps between its marks, so its centre is a mean and needn't be a level. Weight in a distant band can pull a mark far out, and the centre too.", "Densities of states are of both spins, and are converged to about 5%, except beside narrow peaks and in dips. Those at the Fermi level are averaged over about 0.1 eV, so beside a steep edge they take in its tail.", "The rest of the states lies in shells that aren't named, such as most elements' outer s, or in no orbital, as between the atoms. Most metals' empty p shells aren't projected on, so their neighbours' counts and shares take in part of that weight."], "values": {"filled_shells": {"Zr 4d": {"electrons_per_atom": 3.0, "centre_eV": -3.2, "lower_mark_eV": -5.1, "upper_mark_eV": -0.9}, "Rh 4d": {"electrons_per_atom": 8.5, "centre_eV": -2.99, "lower_mark_eV": -4.5, "upper_mark_eV": -1.7}, "Zn 3d": {"electrons_per_atom": 10.0, "centre_eV": -7.27, "lower_mark_eV": -7.3, "upper_mark_eV": -6.9}}, "states_at_the_fermi_level_per_eV_per_atom": 0.21, "mean_states_per_eV_per_atom_in_ranges_from_the_fermi_level": {"−1.5 to 0 eV": 0.39, "−0.3 to 0 eV": 0.13, "0 to 0.3 eV": 0.34, "0 to 1.5 eV": 0.62}, "shares_at_the_fermi_level_percent": {"Zr 4d": 37, "Rh 4d": 36, "the rest": 26}, "states_at_the_fermi_level_per_eV_per_atom_of_its_element": {"Zr 4d": 0.31, "Rh 4d": 0.15, "Zn 3d": 0.004}}, "structure": {"cell": {"a": 4.463, "c": 21.871}, "sites": [["Mg", "3a", 0, 0, 0], ["Zr", "6c", 0, 0, 0.2482], ["Rh", "6c", 0, 0, 0.1252], ["Rh", "6c", 0, 0, 0.3753], ["Zn", "3b", 0, 0, 0.5]], "relaxed_in": "r²SCAN", "starting_structure": "a calculated one from the Alexandria database"}, "ground_state": {"method": "r²SCAN", "program": "our DFT code", "energy_above_hull_meV_per_atom": 3, "magnetic_order": "none"}, "notes_on_the_results": {"notes": ["Within 1.5 eV of the Fermi level the density of states, per eV and atom and averaged over about 0.1 eV, is highest (0.83) at +0.55 eV. Within 1.5 eV of the Fermi level it is lowest (0.13) at −0.20 eV."]}, "run_times": {"this_property": ["Our DFT code, r²SCAN single point with density of states (8 atoms, 9×9×9 k-mesh, 17×17×17 k-mesh for the density of states): 24 s on 16 vCPUs (AMD EPYC)."]}}